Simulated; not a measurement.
{"formula": "Ba2CdAs2", "space_group": "Cmc2_1", "property": "band gap", "method": {"name": "HSE06, without phonons or spin–orbit coupling, but for the values that name the coupling", "program": "dft", "known_error": "In our tests on 150 semiconductors to which it gave 1 to 4 eV, HSE06 missed the measured gap by 0.3 eV on average, and was up to about 1 eV too narrow in ionic ones."}, "caution": "The crystal's structure or ground state is in some doubt; see the notes after the results.", "structure": {"cell": {"a": 4.596, "b": 17.388, "c": 8.071}, "sites": [["Ba", "4a", 0, 0.0388, 0], ["Ba", "4a", 0, 0.204, 0.335], ["Cd", "4a", 0, 0.406, 0.1481], ["As", "4a", 0, 0.1715, 0.7277], ["As", "4a", 0, 0.4403, 0.8001]], "relaxed_in": "r²SCAN+rVV10", "starting_structure": "a measured one from the Crystallography Open Database"}, "values": {"band_gap_eV": 1.07, "gap_type": "direct", "valence_top_at": "Γ", "conduction_bottom_at": "Γ", "least_direct_gap_eV": 1.07, "band_gap_with_spin_orbit_eV": 1.03}, "ground_state": {"method": "r²SCAN+rVV10", "program": "dft", "energy_above_hull_meV_per_atom": 0, "band_gap_eV": 0.78, "magnetic_order": "none"}, "notes_on_the_results": {"notes": ["The gap with spin–orbit coupling is HSE06's, less the 0.04 eV that the coupling takes from the gap in r²SCAN on this structure.", "The remaining notes are on the crystal's structure and ground state.", "Learned potentials relaxed some other structures of this formula and put them higher, and DFT didn't calculate them, so one may still be lower."]}, "run_times": {"this_property": ["HSE06 single point with band energies (10 atoms, 48 k-points, bands at 2 k-points): 50 s on 16 vCPUs (AMD EPYC).", "r²SCAN single point, 2 runs (10 atoms): 15 s (36 k-points) and 31 s (144 k-points) on 4 vCPUs (AMD EPYC).", "r²SCAN single point with band energies (10 atoms, 80 k-points, bands at 102 k-points): 18 s on 16 vCPUs (AMD EPYC).", "r²SCAN single point with band energies (10 atoms, 80 k-points, bands at 4 k-points): 21 s on 4 vCPUs (AMD EPYC).", "r²SCAN+SOC single point with band energies (10 atoms, 48 k-points, with a search for the band edges over many further k-points): 71 s on 16 vCPUs (AMD EPYC).", "Together these used 42 vCPU-minutes.", "Of these, the runs added for a study of the band edges with spin–orbit coupling (methods run: r²SCAN, r²SCAN+SOC) used 28 vCPU-minutes.", "A calculation may also rest on runs that weren't added for it."]}}